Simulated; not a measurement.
{"material": "amorphous Zr₀.₈Ta₀.₂O₂.₁ on monolayer WSe₂", "family": "amorphous insulators on monolayer channels", "design": {"channel": "WSe2", "host": "Zr", "guest": "Ta", "share": 0.2, "nitrogen": 0}, "what": "one periodic stack of amorphous Zr₀.₈Ta₀.₂O₂.₁ and monolayer WSe₂, with two interfaces", "formula": "Ta8W12Zr32H8O88Se24", "method": "A stack is periodic, with one perfect trigonal prismatic sheet of 12 formula units between the two faces of a film of the insulator. The film was melted and quenched alone by the learned potential PET-MAD, with every mass set to 25 u, and four hydrogens on each face, which extra anions balance (two H₂O in an oxide). Restraints kept it within 21 Å, the anions apart, and each hydrogen on an anion near its face. That potential, with D3's dispersion, laid the sheet on the film and set the stack's height. Then r²SCAN+rVV10 relaxed its atoms for up to about eight steps at Γ, and r²SCAN at one other k-point lined up the sheet and the film's middle by the potentials at their atoms. The insulator's edges are medians over 6 cells of the glass alone, which PET-MAD quenched and r²SCAN relaxed. They are from PBE0 with 1/ε∞ of exact exchange, in one snapshot of PET-MAD's zero-point and 300 K vibrations. The sheet is cut from the 2H crystal, as r²SCAN+rVV10 relaxes that. Its edges are the free sheet's in HSE06, each moved as spin–orbit coupling moves r²SCAN's. The code is our DFT code, but for the crystal, the spin–orbit shifts and the glass's ε∞, which are VASP's.", "check_against_measurements": {"summary": "This method failed its check, against 20 barriers for holes by photoemission on MoS₂ and WS₂ of one or more layers. A change of insulator was 1.31 eV off (root mean square), where 0.5 was allowed and predicting no change gives 1.28. The values were 1.0 eV off, and the worst, one each of TiO₂ and ZnO, 2.5 eV. Three changes of channel on silica were 0.95 eV off, against 0.57. Six conduction edges by internal photoemission were from 0.4 eV too low to 1.4 eV too high. These figures are from before hydrogen was tethered to the anions in the melt. The channel's gap, which the barrier for electrons subtracts, is unchecked, as are the density, the permittivity and the bonds.", "properties": {}}, "caveats": ["The barriers rest on the dipoles of the film's faces, which the potential and the assumed amount of hydrogen set, and the standard errors leave that out. The potential feels no long-range field, and nothing keeps a film unpolarised. So a stack's barriers are for the film's middle, between faces whose own can differ by 2 eV. An insulator that is grown on a sheet may meet it quite differently, and its screening of the sheet's gap isn't included.", "A stack has a gap if r²SCAN gives it over 0.3 eV at its one k-point. The others are averaged in, and the mean is unsound if they are the majority.", "By our own rule, a cell is partly crystallised if its cations' strongest Bragg peak is over half a perfect crystal's. Glassy ones have 0.15 to 0.4 of it, and some lie between.", "The hybrid's gaps of these glasses can miss those of real films by about 2 eV either way. Silica's is 9.9 eV against a measured 8.9 (Afanas'ev and Stesmans, 2000).", "The quick quench leaves defects in some films, such as molecules of water, or silicon with under four anions."], "this_stack": {"electron_barrier_ev": 0.552, "hole_barrier_ev": 3.234, "r2scan_gap_at_one_k_point_ev": 2.194}, "mean_of_all_stacks": {"electron_barrier_ev": 0.844, "hole_barrier_ev": 2.943, "percent_with_a_gap": 100.0}, "partly_crystallised": false, "strongest_bragg_peak_of_the_cations": 0.273, "closest_pair_across_without_hydrogen": {"atoms": "Se–O", "angstrom": 2.9}, "hydrogens_on_no_anion": 0, "oxygens_with_two_or_more_hydrogens": 1, "quench_ps": 14.4, "structure_from_learned_potential": {"lattice_angstrom": [[11.424, 0.0, 0.0], [-5.712, 9.894, 0.0], [0.0, 0.0, 23.97]], "sites_fractional": [["W", 0.1588, 0.6513, 0.0722], ["Se", 0.8265, 0.3192, 0.0032], ["Se", 0.8264, 0.3191, 0.142], ["W", 0.3273, 0.9871, 0.0735], ["Se", 0.9925, 0.6522, 0.0029], ["Se", 0.9929, 0.6518, 0.142], ["W", 0.1593, 0.1508, 0.0745], ["Se", 0.8263, 0.8181, 0.0025], ["Se", 0.8252, 0.8178, 0.1412], ["W", 0.3263, 0.4861, 0.0738], ["Se", 0.9945, 0.1522, 0.0038], ["Se", 0.991, 0.1507, 0.1413], ["W", 0.4937, 0.8191, 0.0721], ["Se", 0.1605, 0.485, 0.0033], ["Se", 0.1585, 0.4857, 0.1423], ["W", 0.4942, 0.3188, 0.0743], ["Se", 0.1609, 0.987, 0.0053], ["Se", 0.1587, 0.9835, 0.1433], ["W", 0.6591, 0.6518, 0.0724], ["Se", 0.3255, 0.3171, 0.0067], ["Se", 0.3267, 0.3192, 0.144], ["W", 0.8258, 0.9843, 0.0721], ["Se", 0.4919, 0.6509, 0.0032], ["Se", 0.4938, 0.6538, 0.1422], ["W", 0.6594, 0.1527, 0.0728], ["Se", 0.3263, 0.8199, 0.0033], ["Se", 0.3258, 0.8178, 0.1408], ["W", 0.8258, 0.4856, 0.0727], ["Se", 0.4933, 0.1534, 0.0037], ["Se", 0.4942, 0.152, 0.1433], ["W", 0.9927, 0.8185, 0.0728], ["Se", 0.6585, 0.4846, 0.0039], ["Se", 0.6611, 0.4874, 0.1428], ["W", 0.9931, 0.3193, 0.0727], ["Se", 0.6599, 0.9863, 0.0029], ["Se", 0.6601, 0.9853, 0.1417], ["Zr", 0.8681, 0.518, 0.7037], ["O", 0.8425, 0.0196, 0.5367], ["O", 0.1742, 0.2067, 0.3121], ["O", 0.3481, 0.7684, 0.6115], ["O", 0.8625, 0.3984, 0.43], ["O", 0.6709, 0.214, 0.3852], ["O", 0.3157, 0.2177, 0.7637], ["Ta", 0.0565, 0.5382, 0.3814], ["Ta", 0.6416, 0.8984, 0.7879], ["O", 0.1464, 0.007, 0.6632], ["Zr", 0.1252, 0.8008, 0.4758], ["Zr", 0.1367, 0.3331, 0.5427], ["Zr", 0.4067, 0.6911, 0.3486], ["O", 0.6629, 0.7201, 0.5096], ["O", 0.9697, 0.2561, 0.2524], ["O", 0.8885, 0.8215, 0.5989], ["O", 0.8247, 0.6782, 0.8466], ["O", 0.3591, 0.4978, 0.5575], ["O", 0.9388, 0.7949, 0.4759], ["Zr", 0.3634, 0.6673, 0.6875], ["Zr", 0.3224, 0.2028, 0.4888], ["O", 0.4937, 0.2063, 0.4554], ["O", 0.7259, 0.4556, 0.7661], ["O", 0.2652, 0.3498, 0.4759], ["Zr", 0.5501, 0.0502, 0.7061], ["O", 0.516, 0.324, 0.6478], ["O", 0.346, 0.9853, 0.6891], ["O", 0.2898, 0.4871, 0.7296], ["Zr", 0.0912, 0.3538, 0.6968], ["O", 0.6567, 0.0363, 0.4546], ["O", 0.8859, 0.9566, 0.2519], ["O", 0.982, 0.9147, 0.3602], ["Zr", 0.9214, 0.4433, 0.5117], ["O", 0.0702, 0.9593, 0.7758], ["O", 0.785, 0.6539, 0.6993], ["O", 0.6743, 0.0748, 0.7675], ["O", 0.9355, 0.5396, 0.3318], ["O", 0.553, 0.6932, 0.3993], ["O", 0.6078, 0.9491, 0.5685], ["Zr", 0.3632, 0.2359, 0.3294], ["Zr", 0.1527, 0.8521, 0.7194], ["O", 0.0281, 0.1412, 0.7007], ["O", 0.182, 0.5406, 0.6496], ["O", 0.5223, 0.6647, 0.2885], ["Zr", 0.7201, 0.7558, 0.655], ["O", 0.7944, 0.4462, 0.6261], ["O", 0.801, 0.9197, 0.4368], ["Zr", 0.7867, 0.1159, 0.5974], ["Zr", 0.6345, 0.3052, 0.5835], ["O", 0.0985, 0.499, 0.5558], ["Zr", 0.7008, 0.6324, 0.7817], ["O", 0.9859, 0.6427, 0.5462], ["O", 0.9907, 0.3017, 0.4881], ["O", 0.7703, 0.5879, 0.3929], ["O", 0.3543, 0.9268, 0.4721], ["Ta", 0.9835, 0.9696, 0.4317], ["O", 0.6093, 0.7261, 0.8317], ["O", 0.5633, 0.3692, 0.3434], ["O", 0.8218, 0.1008, 0.3487], ["Zr", 0.8108, 0.667, 0.5405], ["O", 0.3786, 0.4405, 0.3397], ["O", 0.3683, 0.0564, 0.3396], ["O", 0.9989, 0.6888, 0.7607], ["O", 0.5029, 0.4721, 0.7841], ["O", 0.4862, 0.863, 0.8315], ["O", 0.6531, 0.5771, 0.5958], ["O", 0.0864, 0.3079, 0.7808], ["O", 0.6251, 0.4062, 0.8759], ["O", 0.2926, 0.3191, 0.6487], ["O", 0.8241, 0.9966, 0.8167], ["O", 0.2188, 0.8261, 0.5543], ["Zr", 0.3465, 0.1747, 0.6866], ["O", 0.427, 0.8651, 0.3738], ["O", 0.4138, 0.1586, 0.8551], ["O", 0.471, 0.0812, 0.5661], ["O", 0.0572, 0.6924, 0.6579], ["O", 0.5061, 0.6196, 0.6564], ["O", 0.4612, 0.3292, 0.549], ["O", 0.948, 0.3968, 0.7094], ["O", 0.2961, 0.5505, 0.417], ["O", 0.1207, 0.9399, 0.8868], ["Zr", 0.9678, 0.1152, 0.3005], ["O", 0.4062, 0.4117, 0.8847], ["O", 0.1242, 0.6815, 0.8698], ["Zr", 0.6021, 0.5719, 0.3502], ["Zr", 0.4542, 0.5777, 0.4726], ["Zr", 0.5013, 0.0498, 0.411], ["O", 0.774, 0.2577, 0.5457], ["Zr", 0.8408, 0.1981, 0.4166], ["Ta", 0.4539, 0.4476, 0.6104], ["Zr", 0.0051, 0.1007, 0.7839], ["O", 0.8075, 0.9703, 0.6456], ["O", 0.2544, 0.7224, 0.7397], ["Zr", 0.0146, 0.0438, 0.6212], ["O", 0.1614, 0.0062, 0.4679], ["Ta", 0.2345, 0.0626, 0.8337], ["O", 0.4739, 0.7819, 0.4978], ["Zr", 0.2875, 0.7316, 0.8225], ["O", 0.5237, 0.8544, 0.7154], ["O", 0.0832, 0.6012, 0.4579], ["O", 0.1613, 0.1835, 0.8446], ["O", 0.2997, 0.2198, 0.404], ["O", 0.0003, 0.2389, 0.6108], ["Zr", 0.5369, 0.3155, 0.8004], ["Zr", 0.2541, 0.8501, 0.3199], ["O", 0.0342, 0.1513, 0.4155], ["Ta", 0.4211, 0.9065, 0.5448], ["Zr", 0.0228, 0.7639, 0.8407], ["Ta", 0.1452, 0.6579, 0.5997], ["Zr", 0.9265, 0.7158, 0.3308], ["O", 0.0918, 0.8057, 0.2784], ["Ta", 0.6788, 0.8959, 0.4979], ["O", 0.1193, 0.7762, 0.388], ["O", 0.7372, 0.4569, 0.5108], ["Zr", 0.6663, 0.3871, 0.4217], ["O", 0.2981, 0.5651, 0.8388], ["O", 0.1488, 0.1581, 0.5546], ["O", 0.5194, 0.196, 0.7359], ["O", 0.2437, 0.9028, 0.8001], ["O", 0.6651, 0.1622, 0.6436], ["Zr", 0.2114, 0.3466, 0.3913], ["Zr", 0.2904, 0.4054, 0.8065], ["O", 0.7599, 0.6812, 0.2947], ["O", 0.7074, 0.7987, 0.7395], ["O", 0.3893, 0.8162, 0.2722], ["O", 0.039, 0.3635, 0.3718], ["O", 0.2057, 0.6322, 0.3326], ["O", 0.5331, 0.472, 0.4415], ["H", 0.3625, 0.7728, 0.2362], ["H", 0.5927, 0.7404, 0.2685], ["H", 0.9384, 0.3156, 0.2649], ["H", 0.8419, 0.8612, 0.2612], ["H", 0.7095, 0.4915, 0.8764], ["H", 0.5003, 0.4196, 0.887], ["H", 0.5365, 0.6832, 0.8582], ["H", 0.3571, 0.3609, 0.9175]]}, "structure_after_r2scan": {"lattice_angstrom": [[11.424, 0.0, 0.0], [-5.712, 9.894, 0.0], [0.0, 0.0, 23.97]], "sites_fractional": [["W", 0.1184, 0.6177, 0.0751], ["Se", 0.7853, 0.2853, 0.006], ["Se", 0.7874, 0.2854, 0.1455], ["W", 0.2859, 0.953, 0.0767], ["Se", 0.9516, 0.6188, 0.006], ["Se", 0.9528, 0.6178, 0.1459], ["W", 0.1177, 0.117, 0.0764], ["Se", 0.7862, 0.7841, 0.0059], ["Se", 0.7843, 0.7847, 0.1451], ["W", 0.2857, 0.4532, 0.0757], ["Se", 0.953, 0.118, 0.0053], ["Se", 0.9508, 0.118, 0.144], ["W", 0.4533, 0.7858, 0.0754], ["Se", 0.1198, 0.4524, 0.0051], ["Se", 0.1187, 0.452, 0.1451], ["W", 0.4536, 0.2851, 0.0768], ["Se", 0.1189, 0.9512, 0.0078], ["Se", 0.1185, 0.952, 0.1468], ["W", 0.6185, 0.6179, 0.0758], ["Se", 0.2854, 0.2838, 0.0078], ["Se", 0.2853, 0.2857, 0.1458], ["W", 0.7856, 0.9514, 0.075], ["Se", 0.4527, 0.6191, 0.0057], ["Se", 0.4522, 0.619, 0.1454], ["W", 0.6194, 0.1185, 0.0761], ["Se", 0.2861, 0.7869, 0.0061], ["Se", 0.2846, 0.7837, 0.1445], ["W", 0.7857, 0.4519, 0.0761], ["Se", 0.4523, 0.1186, 0.0066], ["Se", 0.4534, 0.1187, 0.1466], ["W", 0.9524, 0.7848, 0.0766], ["Se", 0.6186, 0.4511, 0.0068], ["Se", 0.6198, 0.4527, 0.1463], ["W", 0.9533, 0.2856, 0.075], ["Se", 0.6192, 0.9526, 0.0056], ["Se", 0.6202, 0.9517, 0.1454], ["Zr", 0.8796, 0.5301, 0.704], ["O", 0.8534, 0.0277, 0.537], ["O", 0.1869, 0.2132, 0.3129], ["O", 0.3576, 0.7771, 0.6106], ["O", 0.8762, 0.4098, 0.4287], ["O", 0.6841, 0.2226, 0.3849], ["O", 0.3256, 0.2258, 0.7632], ["Ta", 0.0714, 0.5491, 0.3811], ["Ta", 0.6499, 0.9083, 0.7872], ["O", 0.1541, 0.0144, 0.6631], ["Zr", 0.1386, 0.81, 0.4741], ["Zr", 0.1463, 0.3399, 0.5412], ["Zr", 0.4214, 0.7017, 0.3463], ["O", 0.6745, 0.728, 0.5079], ["O", 0.9863, 0.255, 0.2516], ["O", 0.8981, 0.83, 0.5981], ["O", 0.8363, 0.6967, 0.8446], ["O", 0.3685, 0.5061, 0.5562], ["O", 0.9521, 0.8029, 0.4757], ["Zr", 0.3724, 0.6777, 0.6875], ["Zr", 0.3374, 0.2133, 0.4872], ["O", 0.508, 0.2155, 0.4554], ["O", 0.7354, 0.467, 0.765], ["O", 0.2752, 0.3569, 0.4743], ["Zr", 0.559, 0.0613, 0.7056], ["O", 0.5227, 0.3334, 0.6466], ["O", 0.3558, 0.9963, 0.6883], ["O", 0.2985, 0.4983, 0.7294], ["Zr", 0.1024, 0.3632, 0.6954], ["O", 0.6696, 0.0444, 0.4535], ["O", 0.8996, 0.9545, 0.2529], ["O", 0.9922, 0.9208, 0.3603], ["Zr", 0.9319, 0.4504, 0.5104], ["O", 0.0793, 0.9693, 0.7769], ["O", 0.7955, 0.6657, 0.6992], ["O", 0.6841, 0.085, 0.7666], ["O", 0.9496, 0.5491, 0.3317], ["O", 0.5654, 0.6995, 0.3976], ["O", 0.6187, 0.958, 0.5673], ["Zr", 0.3762, 0.2423, 0.3275], ["Zr", 0.1623, 0.8628, 0.7187], ["O", 0.0379, 0.1497, 0.7004], ["O", 0.1933, 0.5508, 0.6485], ["O", 0.5367, 0.6729, 0.2873], ["Zr", 0.7286, 0.7639, 0.6544], ["O", 0.8001, 0.4562, 0.6267], ["O", 0.8141, 0.9297, 0.437], ["Zr", 0.7968, 0.1247, 0.5973], ["Zr", 0.6453, 0.3156, 0.583], ["O", 0.1065, 0.5035, 0.5555], ["Zr", 0.7071, 0.6412, 0.782], ["O", 0.9943, 0.6472, 0.547], ["O", 0.9995, 0.3071, 0.4867], ["O", 0.7812, 0.5968, 0.3918], ["O", 0.366, 0.9356, 0.4713], ["Ta", 0.9961, 0.978, 0.4317], ["O", 0.6136, 0.7326, 0.8305], ["O", 0.5757, 0.376, 0.3432], ["O", 0.8355, 0.1068, 0.3479], ["Zr", 0.8215, 0.6754, 0.5402], ["O", 0.3918, 0.4461, 0.3377], ["O", 0.3812, 0.0633, 0.3404], ["O", 0.0104, 0.7007, 0.7604], ["O", 0.5073, 0.4794, 0.7823], ["O", 0.4951, 0.8737, 0.8306], ["O", 0.6615, 0.5876, 0.5947], ["O", 0.0951, 0.3174, 0.7795], ["O", 0.635, 0.4371, 0.8715], ["O", 0.3, 0.3308, 0.6489], ["O", 0.8318, 0.0045, 0.8165], ["O", 0.2282, 0.831, 0.5523], ["Zr", 0.3544, 0.1847, 0.6861], ["O", 0.4386, 0.8719, 0.3747], ["O", 0.4275, 0.1726, 0.8548], ["O", 0.4805, 0.0888, 0.565], ["O", 0.0684, 0.7019, 0.6572], ["O", 0.5141, 0.6277, 0.6562], ["O", 0.471, 0.3394, 0.5482], ["O", 0.9608, 0.4098, 0.7077], ["O", 0.3097, 0.5581, 0.4148], ["O", 0.1376, 0.9549, 0.8873], ["Zr", 0.9798, 0.1141, 0.3002], ["O", 0.4062, 0.4161, 0.8859], ["O", 0.1311, 0.6939, 0.8684], ["Zr", 0.6129, 0.578, 0.3479], ["Zr", 0.4655, 0.5856, 0.4709], ["Zr", 0.5133, 0.0582, 0.4099], ["O", 0.7856, 0.2679, 0.546], ["Zr", 0.8529, 0.2062, 0.4146], ["Ta", 0.4621, 0.4574, 0.61], ["Zr", 0.0132, 0.1104, 0.7837], ["O", 0.8169, 0.9795, 0.6457], ["O", 0.2645, 0.7336, 0.7397], ["Zr", 0.0231, 0.0517, 0.6206], ["O", 0.174, 0.0155, 0.467], ["Ta", 0.2479, 0.0762, 0.8337], ["O", 0.4856, 0.7903, 0.497], ["Zr", 0.2953, 0.7429, 0.8229], ["O", 0.5324, 0.8646, 0.7147], ["O", 0.0973, 0.6103, 0.4579], ["O", 0.1712, 0.1944, 0.8433], ["O", 0.3156, 0.2289, 0.4027], ["O", 0.0101, 0.247, 0.6103], ["Zr", 0.5473, 0.3274, 0.7997], ["Zr", 0.2684, 0.8582, 0.3184], ["O", 0.0479, 0.159, 0.4135], ["Ta", 0.4312, 0.9142, 0.5443], ["Zr", 0.0335, 0.7807, 0.8402], ["Ta", 0.153, 0.6646, 0.5986], ["Zr", 0.9382, 0.7232, 0.3291], ["O", 0.1052, 0.8136, 0.2783], ["Ta", 0.6899, 0.9042, 0.4974], ["O", 0.1318, 0.7827, 0.387], ["O", 0.7482, 0.4656, 0.5101], ["Zr", 0.6789, 0.3963, 0.4207], ["O", 0.3067, 0.5767, 0.838], ["O", 0.1574, 0.1658, 0.5542], ["O", 0.5307, 0.2092, 0.7344], ["O", 0.254, 0.9157, 0.7992], ["O", 0.6746, 0.171, 0.6428], ["Zr", 0.224, 0.353, 0.3892], ["Zr", 0.2978, 0.4161, 0.8066], ["O", 0.7711, 0.6825, 0.2925], ["O", 0.714, 0.8073, 0.7388], ["O", 0.4073, 0.8271, 0.2724], ["O", 0.0533, 0.3742, 0.3713], ["O", 0.2196, 0.642, 0.3312], ["O", 0.5428, 0.478, 0.4408], ["H", 0.3823, 0.7831, 0.2364], ["H", 0.6033, 0.7418, 0.2634], ["H", 0.9648, 0.3239, 0.2611], ["H", 0.8471, 0.8575, 0.2588], ["H", 0.7214, 0.516, 0.8792], ["H", 0.5044, 0.4363, 0.8876], ["H", 0.5424, 0.6926, 0.8578], ["H", 0.3561, 0.3506, 0.915]]}, "definitions": "The barrier for holes is the channel's valence edge less the insulator's, and that for electrons is the insulator's conduction edge less the channel's. By our own rule, the glass's valence edge passes over one filled level for every 20 anions, which in oxides usually puts it 0.2 to 0.7 eV under the highest, and with nitrogen can put it further. Its conduction edge passes over up to as many empty levels that are spread over fewer than ten atoms.", "run_times": ["r²SCAN and HSE06 on the channel in our DFT code, 2 runs (3 to 12 atoms): 24 to 45 s each on 16 vCPUs (AMD EPYC, Intel Xeon).", "melt, quench and vibrations of the glass with PET-MAD, 6 runs (93 atoms): 1,764 to 1,951 s each on 4 vCPUs (AMD EPYC).", "r²SCAN relaxation of the glass in our DFT code, 6 runs (93 atoms): 109 to 373 s each on 16 vCPUs (AMD EPYC, Intel Xeon).", "levels of the glass in our DFT code, once with HSE06 and twice with dielectric-dependent PBE0, 6 runs (93 atoms): 173 to 375 s each on 16 vCPUs (AMD EPYC).", "melt and quench of the film with PET-MAD, 16 runs (136 atoms): 1,748 to 2,314 s each on 4 vCPUs (AMD EPYC).", "relaxation of the sheet on the film with PET-MAD and D3, 16 runs (172 atoms): 433 to 1,012 s each on 4 vCPUs (AMD EPYC).", "r²SCAN+rVV10 relaxation of the stack in our DFT code, 16 runs (172 atoms): 80 to 228 s each on 16 vCPUs (AMD EPYC, Intel Xeon)."]}